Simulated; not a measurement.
{"formula": "MgHg3Te4", "space_group": "P-43m", "property": "point defect", "of": {"defect": "Li on Mg's site"}, "method": {"name": "r²SCAN+rVV10 supercell at one k-point, searched from several starting structures in PBEsol, corrected for its size, and set against HSE06's band edges", "program": "VASP 6.6.1, with our DFT code for the band edges and the permittivity, and pydefect 0.10.1 for the correction", "known_error": "Twenty-four acceptors' levels were 0.26 eV from measured ones on average, and mostly too deep; formation energies were 0.5 eV off for Schottky and Frenkel pairs, nearly all in halides, and a like calculation of neutral oxygen vacancies was 0.8 eV off."}, "notes": ["Only the nearest neighbours are listed, so longer bonds may be left out.", "The remaining notes are on the crystal's structure and ground state.", "The ground state's two gaps alone don't show whether spin–orbit coupling has inverted the bands.", "With spin–orbit coupling a gap in r²SCAN+rVV10 is usually too narrow, unless the bands are inverted, so it needn't be nearer the real one than the gap without."], "caution": "Some of these results are doubtful; see the notes after them.", "values": {"host_band_gap_eV": 0.77, "stable_charges": [0, -1], "transition_levels": [{"charges": "0/-1", "above_valence_band_eV": 0.03, "below_conduction_band_eV": 0.74, "kind": "shallow acceptor"}], "formation_energy_with_fermi_level_at_valence_band_top_eV": {"+1": 0.96, "0": 0.7, "-1": 0.73}, "formation_energy_with_fermi_level_in_mid_gap_eV": 0.35, "growth_for_these_energies": {"favours_the_defect": "most", "chemical_potentials_from_elements_at_0_K_eV": {"Li": -1.72, "Mg": -1.97}, "in_equilibrium_with": ["the phases into which the crystal would decompose, in its place", "solid MgTe from the Materials Project", "solid Li₂Te from the Materials Project", "solid MgTe₂ from the Materials Project"]}}, "structure": {"cell": {"a": 6.504}, "sites": [["Mg", "1a", 0, 0, 0], ["Hg", "3c", 0, 0.5, 0.5], ["Te", "4e", 0.2473, 0.2473, 0.2473]], "relaxed_in": "r²SCAN+rVV10", "starting_structure": "a calculated one, made by putting other elements into a structure from the Materials Project or the Crystallography Open Database and relaxing it with the learned potential PET-OMat"}, "ground_state": {"method": "r²SCAN+rVV10", "program": "our DFT code", "energy_above_hull_meV_per_atom": 13, "magnetic_order": "none"}, "notes_on_the_results": {"notes": ["Charges from +1 to −1 were calculated, in a supercell of 48 atoms whose images lie 11.3 Å apart. There, at one mean-value k-point, away from Γ, VASP relaxed ten defect structures with PBEsol, and then, with r²SCAN+rVV10, the best at each charge that the defect held. A relaxation stops, often at its first step in the second functional, once it is predicted to gain under 4 meV more in the first or 8 meV in the second, and that gain is counted. One that runs out of steps may have up to 50 meV left. The size correction (after Kumagai and Oba) uses a static permittivity of 16.8, from our DFT code's perturbation theory with r²SCAN. That functional gives this crystal a direct gap of only 0.40 eV, so the permittivity is a rough one, from a coarse k-mesh that avoids the points of high symmetry.", "Aligned by the mean electrostatic potential, HSE06's valence-band top lies 0.21 eV below r²SCAN+rVV10's, and its conduction-band bottom 0.19 eV above r²SCAN+rVV10's, whose gap is 0.36 eV with the supercell's settings. These values leave out spin–orbit coupling, which narrows the ground state's gap by 0.24 eV. Unless it is said below, a deep level stays put while those edges move, so its depth changes by that edge's shift.", "The level (0/−1) is shallow: no deeper state of its hole was found by a search that began in PBEsol, and a hydrogen-like model with a calculated band mass of 0.51 free-electron masses binds it by roughly 0.025 eV. No positive state was found to be stable in the gap (though the crossing (+1/−1) lies only 0.12 eV inside the valence band).", "At a charge of −1, it has 4 Te at 2.70 Å, where Mg had 4 Te at 2.79 Å.", "At a charge of +1 it or the atoms near it can rearrange, but the best such structure that was found misses being stable by 0.26 eV where it comes nearest: it has 4 Te at 2.59 to 2.75 Å, where Mg had 4 Te at 2.79 Å, and lies 0.5 Å off the site, and 2 Te atoms have moved 0.9 Å off their sites, and two Te have formed a bond of 2.84 Å.", "These energies put the crystal 13 meV per atom above its competing phases of other formulas, which is within the functional's error, so it is taken as level with them, which narrows the chemical potentials' range or fixes them.", "With the Fermi level less than 0.04 eV below the conduction-band bottom its energy is below zero, so it would form until it had pushed the Fermi level back.", "Another form of this crystal is 1 meV per atom lower, so this one may be unstable to a distortion that this supercell can't hold.", "The remaining notes are on the crystal's structure and ground state.", "In r²SCAN+rVV10, a gap as narrow as this crystal's is often half the real one, or less."]}, "run_times": {"this_property": ["Our DFT code, r²SCAN single point, 2 runs (8 atoms): 5 s (32 k-points) and 10 s (128 k-points) on 4 vCPUs (Intel Xeon 6975P-C).", "Our DFT code, r²SCAN single point with band energies, 3 runs (8 atoms, 5×5×5 k-mesh): from 7 s (bands at 4 k-points) to 26 s (bands at 36 k-points) on 4 vCPUs, summing to 45 s.", "Our DFT code, HSE06 single point with band energies (8 atoms, 54 k-points, bands at 1 k-point): 41 s on 16 vCPUs (AMD EPYC).", "Our DFT code, r²SCAN DFPT permittivity and Born charges with their ground state (8 atoms, 32 k-points): 5.0 min on 4 vCPUs (Intel Xeon 6975P-C).", "Our DFT code, r²SCAN DFPT Γ-point phonons with their ground state (8 atoms, 32 k-points): 13 min on 4 vCPUs (Intel Xeon 6975P-C).", "pydefect, finite-size charge corrections, 9 runs: 2 to 3 s each on 4 vCPUs (AMD EPYC), summing to 20 s.", "Its runs, timed or not, include those on the perfect crystal, and any on an element, but not those behind its hull of competing phases."]}}